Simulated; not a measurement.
{"formula": "FeGeSi30", "space_group": "P1", "property": "spin–orbit splittings at the band edges", "method": {"name": "r²SCAN with spin–orbit coupling", "program": "dft", "known_error": "In our tests on 11 semiconductors with no atom heavier than tellurium, r²SCAN's split-off energies were typically 5% under the measured ones (in Carrier and Wei, arXiv:cond-mat/0403409), while its gaps are usually too narrow, and its spin splittings have had only one test against measurement (Sakano et al., arXiv:1205.3005)."}, "notes": ["The bands, and so the gap, were made self-consistent with spin–orbit coupling, with no atom moved.", "But for a few atoms, the crystal's cell is nearly 16 copies of a smaller one. The smaller cell's bands and phonon branches are folded into this one's zone, so a gap may be direct, or a state or mode lie at Γ, only by that folding.", "Coordinates of k are in the reciprocal axes of the conventional cell.", "The remaining notes are on the crystal's structure and ground state.", "r²SCAN puts the magnetic metals Cr, Fe and Co too low in energy beside many of their compounds, so one that has been made can seem unstable, most of all where that element is among its competing phases.", "In an intermetallic compound, boride, carbide or silicide of a transition metal, the gap in r²SCAN can be too wide as well as too narrow."], "values": {"r²SCAN_gap_without_the_coupling_eV": 0.74, "r²SCAN_gap_with_the_coupling_eV": 0.74, "valence_top_at": "zone-boundary point k = (0.5, 0, 0)", "conduction_bottom_at": "zone-boundary point k = (0, 0.5, 0)", "valence_spin_splitting_meV": 0, "valence_spin_splitting_coefficient_α_eV_Å": "under 0.05", "conduction_spin_splitting_meV": 0, "conduction_spin_splitting_coefficient_α_eV_Å": "under 0.05"}, "structure": {"cell": {"a": 8.589, "b": 9.408, "c": 9.41, "alpha": 70.52, "beta": 68.58, "gamma": 68.6}, "sites": [["Fe", "1a", -0.0001, -0.0002, 0], ["Ge", "1a", 0.7508, 0.6888, 0.1863], ["Si", "1a", 0.0006, 0.2464, 0.2497], ["Si", "1a", 0.0024, 0.4961, 0.2509], ["Si", "1a", 0.2392, 0.8195, 0.0596], ["Si", "1a", 0.248, 0.0615, 0.5653], ["Si", "1a", 0.2476, 0.5604, 0.8144], ["Si", "1a", 0.2472, 0.8133, 0.3109], ["Si", "1a", 0.2478, 0.5639, 0.0627], ["Si", "1a", 0.249, 0.3091, 0.8139], ["Si", "1a", 0.2503, 0.0606, 0.314], ["Si", "1a", 0.2498, 0.3112, 0.5634], ["Si", "1a", 0.4957, 0.6248, 0.3765], ["Si", "1a", 0.4974, 0.6243, 0.6259], ["Si", "1a", 0.4969, 0.875, 0.8743], ["Si", "1a", 0.499, 0.3759, 0.1251], ["Si", "1a", 0.4992, 0.8746, 0.6237], ["Si", "1a", 0.4996, 0.1235, 0.876], ["Si", "1a", 0.5007, 0.1254, 0.1249], ["Si", "1a", 0.5001, 0.3739, 0.3757], ["Si", "1a", 0.7487, 0.4367, 0.6874], ["Si", "1a", 0.7483, 0.6857, 0.935], ["Si", "1a", 0.7502, 0.1857, 0.6905], ["Si", "1a", 0.7507, 0.9377, 0.4362], ["Si", "1a", 0.7506, 0.1861, 0.4395], ["Si", "1a", 0.7502, 0.434, 0.9374], ["Si", "1a", 0.7597, 0.9439, 0.1798], ["Si", "1a", 0.9992, 0.75, 0.5002], ["Si", "1a", 0.9987, 0.75, 0.7514], ["Si", "1a", 0.9993, 0.9986, 0.761], ["Si", "1a", 0.9995, 0.2391, 0.0003], ["Si", "1a", 0.9998, 0.4987, 0.5011]], "relaxed_in": "r²SCAN", "starting_structure": "a calculated one from the Open Quantum Materials Database"}, "ground_state": {"method": "r²SCAN", "program": "dft", "energy_above_hull_meV_per_atom": 107, "magnetic_order": "none"}, "notes_on_the_results": {"notes": ["Without the coupling, neither edge is a threefold level that lies clear of the other bands, so no split-off energy is given.", "Spins at the valence edge: the band's two branches lie within 1 meV of each other. Near the zone-boundary point k = (0.5, 0, 0) they have no splitting that is linear in k, or one with a coefficient under 0.05 eV Å. The fit gives about 0.017, which is too small to be resolved here.", "Spins at the conduction edge: the band's two branches lie within 1 meV of each other. Near the zone-boundary point k = (0, 0.5, 0) they have no splitting that is linear in k, or one with a coefficient under 0.05 eV Å. The fit gives about 0.027, which is too small to be resolved here."]}, "run_times": {"this_property": ["r²SCAN+SOC single point with band energies (32 atoms, 36 k-points, with a search for the band edges over many further k-points): 2.8 min on 16 vCPUs (AMD EPYC)."]}}